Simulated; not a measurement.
{"formula": "Nb3O7F", "space_group": "Pnma", "property": "spin–orbit splittings at the band edges", "method": {"name": "r²SCAN with spin–orbit coupling", "program": "dft", "known_error": "In our tests on 11 semiconductors with no atom heavier than tellurium, r²SCAN's split-off energies were typically 5% under the measured ones (in Carrier and Wei, arXiv:cond-mat/0403409), while its gaps are usually too narrow, and its spin splittings have had only one test against measurement (Sakano et al., arXiv:1205.3005)."}, "notes": ["The bands, and so the gap, were made self-consistent with spin–orbit coupling, with no atom moved.", "The crystal has an inversion, which with time reversal keeps every level twofold, so no band's spins are split.", "Coordinates of k are in the reciprocal axes of the conventional cell.", "The remaining notes are on the crystal's structure and ground state.", "The gap in r²SCAN is typically 20 to 30% too narrow, by our tests."], "caution": "The crystal's structure or ground state is in some doubt; see the notes after the results.", "structure": {"cell": {"a": 15.712, "b": 10.428, "c": 3.798}, "sites": [["Nb", "4c", 0.0415, 0.25, 0.0326], ["Nb", "8d", 0.1652, 0.5542, 0.0008], ["O", "4c", 0.0287, 0.25, 0.5109], ["O", "8d", 0.0616, 0.6236, 0.9957], ["O", "8d", 0.1231, 0.1134, 0.0054], ["O", "8d", 0.2026, 0.5482, 0.5018], ["F", "4c", 0.2883, 0.25, 0.5037]], "relaxed_in": "r²SCAN", "starting_structure": "a calculated one from the Alexandria database"}, "values": {"r²SCAN_gap_without_the_coupling_eV": 2.87, "r²SCAN_gap_with_the_coupling_eV": 2.86, "valence_top_at": "near k = (0, 0, 0.46)", "conduction_bottom_at": "Γ", "valence_spin_splitting_meV": 0, "valence_spin_splitting_coefficient_α_eV_Å": 0, "conduction_spin_splitting_meV": 0, "conduction_spin_splitting_coefficient_α_eV_Å": 0}, "measured": ["Measured on Nb3O7F (Cmmm): band gap 3.39 eV (powder, UV-Vis diffuse reflectance)."], "ground_state": {"method": "r²SCAN", "program": "dft", "energy_above_hull_meV_per_atom": 28, "magnetic_order": "none"}, "notes_on_the_results": {"notes": ["Without the coupling, neither edge is a threefold level that lies clear of the other bands, so no split-off energy is given.", "The remaining notes are on the crystal's structure and ground state.", "Another structure of this formula, one built by analogy with a form of Np₃O₇F, in space group Cm, lies 26 meV per atom below the crystal."]}, "run_times": {"this_property": ["r²SCAN+SOC single point with band energies (44 atoms, 20 k-points, with a search for the band edges over many further k-points): 34 s on 16 vCPUs (AMD EPYC)."]}}